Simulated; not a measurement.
{"formula": "SrGa12O19", "space_group": "P6_3/mmc", "property": "lattice thermal conductivity", "of": {"temperature_K": 300}, "method": {"name": "harmonic phonons by finite displacements in r²SCAN", "program": "Our DFT code for the forces and phonopy 4.13 for the interpolation, with our own scripts for the force constants and sums", "known_error": "In our tests of r²SCAN, 11 of 136 crystals with a measured structure had an imaginary mode, and in 7 crystals whose lowest mode was at 20i to 73i cm⁻¹, VASP's lay within 9 cm⁻¹ of it."}, "notes": ["The remaining notes are on the crystal's structure and ground state.", "The gap in r²SCAN is typically 20 to 30% too narrow, by our tests."], "caution": "Some of these results are doubtful; see the notes after them.", "values": {"conductivity_W_per_m_K": null}, "structure": {"cell": {"a": 5.799, "c": 22.778}, "sites": [["Sr", "2c", "1/3", "2/3", 0.25], ["Ga", "2a", 0, 0, 0], ["Ga", "2b", 0, 0, 0.25], ["Ga", "4f", "1/3", "2/3", 0.5273], ["Ga", "4f", "1/3", "2/3", 0.69], ["Ga", "12k", 0.1681, 0.3362, 0.1095], ["O", "4e", 0, 0, 0.1501], ["O", "4f", "1/3", "2/3", 0.0553], ["O", "6h", 0.8177, 0.6354, 0.25], ["O", "12k", 0.1554, 0.3108, 0.5526], ["O", "12k", 0.4955, 0.991, 0.1502]], "relaxed_in": "r²SCAN", "starting_structure": "a calculated one from the Materials Cloud three-dimensional crystals database, as copied in the data set Massive Atomic Diversity"}, "ground_state": {"method": "r²SCAN", "program": "our DFT code", "energy_above_hull_meV_per_atom": 0, "magnetic_order": "none"}, "notes_on_the_results": {"notes": ["No conductivity was calculated, since the Boltzmann equation needs every phonon to be real.", "There are imaginary modes at 3 of the 4 wavevectors that were calculated. The lowest calculated mode is 54i cm⁻¹ at M. It has 98% of its kinetic energy on Ga, and moves the atoms mostly along c. Ga moves furthest. So the crystal would distort at 0 K, unless zero-point motion prevents it. Heat can make such a structure stable, which harmonic phonons can't show."]}, "run_times": {"this_property": ["Our DFT code, r²SCAN single point, 101 runs: from 35 s (64 atoms, 72 k-points) to 3.7 min (128 atoms, 36 k-points) on 16 vCPUs (AMD EPYC), summing to 4.3 h.", "Our DFT code, r²SCAN DFPT permittivity and Born charges with their ground state (64 atoms, 50 k-points, 50-point k-mesh for the density and further k-points of its own for the field's response): 1.7 min on 16 vCPUs (AMD EPYC).", "phonopy, phonon spectrum and thermal properties from given force constants (64 atoms): 13 s on 4 vCPUs (AMD EPYC).", "phonopy, phonon density of states from given force constants (64 atoms): 4 s on 4 vCPUs (AMD EPYC).", "Together these used 69 vCPU-hours."]}}